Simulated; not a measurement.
{"formula": "RbBiGeS4", "space_group": "P2_1/c", "property": "the gap, split-off energies, and Rashba and valley splittings of an insulator", "method": {"name": "a study of the band edges with spin–orbit coupling, starting from the crystal as relaxed in r²SCAN+rVV10", "program": "dft", "settings": {"functional": "r2SCAN"}, "run_in": "r²SCAN with spin–orbit coupling", "as_run": ["The DFT code calculated the crystal again in r²SCAN with spin–orbit coupling, self-consistently and with no atom moved."], "in_general": "The DFT code finds the band edges self-consistently with spin–orbit coupling, on the ground state's structure. A Rashba or other linear coefficient is half the slope at which the spins' branches part, from where time reversal joins them. In r²SCAN, split-off energies lie typically 5% under the measurements in Carrier and Wei (arXiv:cond-mat/0403409). One giant Rashba splitting matches Sakano's photoemission (arXiv:1205.3005). The gaps are too narrow. The DFT code gives the levels and spins. Our own scripts take their differences and slopes, and take the crystal field out of a split-off energy by Hopfield's model."}, "notes": ["The DFT code calculated the crystal again in r²SCAN with spin–orbit coupling, self-consistently and with no atom moved.", "The crystal has an inversion, which with time reversal keeps every level twofold, so no band's spins are split."], "structure": {"cell": {"a": 6.57, "b": 6.784, "c": 17.804, "beta": 108.32}, "sites": [["Rb", "4e", 0.225, 0.2505, 0.466], ["Bi", "4e", 0.2626, 0.2052, 0.2205], ["Ge", "4e", 0.2936, 0.7306, 0.8413], ["S", "4e", 0.0859, 0.7527, 0.4167], ["S", "4e", 0.0858, 0.6734, 0.7174], ["S", "4e", 0.4735, 0.5124, 0.1355], ["S", "4e", 0.5025, 0.0037, 0.1445]], "relaxed_in": "r²SCAN+rVV10", "starting_structure": "a measured one from the Crystallography Open Database"}, "values": {"band_gap_with_spin–orbit_coupling_in_r²SCAN_in_eV": 1.76, "split-off_energy_of_the_valence_edge_in_r²SCAN_in_eV": null, "spin_splitting_at_the_valence_edge_in_r²SCAN_in_meV": 0, "linear_coefficient_of_the_valence_edge's_spin_splitting_in_r²SCAN_in_eV_Å": 0, "share_of_Rashba's_pattern_in_the_valence_edge's_spins_in_r²SCAN_in_%": 0, "share_of_the_valence_edge's_spins_on_one_axis_in_r²SCAN_in_%": null, "overall_share_of_the_valence_edge's_spins_on_one_axis_in_r²SCAN_in_%": null, "split-off_energy_of_the_conduction_edge_in_r²SCAN_in_eV": null, "spin_splitting_at_the_conduction_edge_in_r²SCAN_in_meV": 0, "linear_coefficient_of_the_conduction_edge's_spin_splitting_in_r²SCAN_in_eV_Å": 0, "share_of_Rashba's_pattern_in_the_conduction_edge's_spins_in_r²SCAN_in_%": 0, "share_of_the_conduction_edge's_spins_on_one_axis_in_r²SCAN_in_%": null, "overall_share_of_the_conduction_edge's_spins_on_one_axis_in_r²SCAN_in_%": null, "valley_splitting_of_the_valence_edge_in_r²SCAN_in_meV": 0}, "notes_on_the_results": {"notes": ["Band gap with the coupling: 1.76 eV, indirect, from a point near k = (0.21, 0.17, −0.42) to the zone-boundary point k = (0.5, 0, 0), against 2.13 eV without it. Here k is in the reciprocal axes of the conventional cell.", "Without the coupling, neither edge is a threefold level that lies clear of the other bands, so no split-off energy is given."]}, "run_times": {"this_calculation": ["r²SCAN single point (28 atoms, 12 k-points): 12 s on 4 vCPUs (AMD EPYC).", "r²SCAN single point (28 atoms, 60 k-points): 11 s on 16 vCPUs (AMD EPYC).", "r²SCAN single point with band energies, 3 runs (28 atoms, 12 k-points): from 12 s (bands at 15 k-points) to 27 s (bands at 58 k-points) on 16 vCPUs (Intel Xeon), summing to 54 s.", "r²SCAN+SOC single point with band energies (28 atoms, 12 k-points, with a search for the band edges over many further k-points): 38 s on 16 vCPUs (AMD EPYC).", "Together these used 28 vCPU-minutes."]}}